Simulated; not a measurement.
{"formula": "BaIr2Ge2", "space_group": "Fddd", "property": "optical response and colour of a metal", "method": {"name": "r²SCAN", "program": "dft", "known_error": "In our tests on 21 metals, its reflectance near 633 nm missed the measured one by 4 percentage points in the median, but by 19 to 28 in copper, TiN and AuAl₂, and in an earlier test by 38 in VN."}, "notes": ["The spectrum is that of independent particles, without local fields or spin–orbit coupling. The free electrons' damping isn't calculated, but taken as 0.1 eV. The transitions between bands are smeared by 0.1 eV, and their lifetimes, which would smooth peaks and dips, are left out.", "A reflectance is a flat surface's at normal incidence, and the colour is that of its mirror reflection in daylight. They and ε are means over polarisations. The film is free-standing and has that mean ε, and the sunlight is AM1.5G. The sphere is far smaller than the wavelength, and a value for a range is a mean over photon energy. The dip is the lowest clear local minimum from 390 to 750 nm, and its place is only rough.", "The lowest plasmon is taken as the first energy at which ε₁ rises through zero with an ε₂ under 2, or under 5 if that zero is sharp. The strongest peak of energy loss can lie far higher. Over 8 eV ε₁ often grazes zero, so the plasmon can be many eV wide, and another zero could have counted. Its energy hasn't been tested against measurement."], "values": {"unscreened_plasma_energy_of_free_electrons_eV": 2.41, "least_unscreened_plasma_energy_over_polarisations_eV": 1.91, "polarisation_of_plasmon_and_onset": "along c", "lowest_plasmon_eV": 12.81, "interband_onset_eV": null, "reflectance_percent": {"450 nm": 38, "550 nm": 40, "633 nm": 36, "650 nm": 36}, "permittivity_at_633_nm": {"ε1": 6.6, "ε2": 10}, "dip_in_reflectance": {"wavelength_nm": 700, "reflectance_percent": 35}, "interband_ε2": {"0.5 eV": 42, "0.75 eV": 28, "1 eV": 23, "1.25 eV": 16, "1.5 eV": 12, "2 eV": 10, "3 eV": 9.6, "5 eV": 7.7}, "colour_CIELAB": {"L*": 69, "a*": -3, "b*": 1, "C*": 3}, "sunlight_absorbed_by_an_opaque_piece_percent": 55, "daylight_through_a_10_nm_film_percent": 36, "width_of_hyperbolic_range_eV": 0.0, "absorption_of_a_small_sphere_in_water_um2_per_um3": {"400 to 700 nm": 15, "700 to 1350 nm": 9.1}, "mean_interband_ε2_from_800_to_2500_nm": 23}, "structure": {"origin_choice": 2, "cell": {"a": 6.454, "b": 10.559, "c": 12.738}, "sites": [["Ba", "8a", 0.125, 0.125, 0.125], ["Ir", "16g", 0.125, 0.125, 0.5061], ["Ge", "16f", 0.125, 0.4425, 0.125]], "relaxed_in": "r²SCAN", "starting_structure": "a calculated one from the Alexandria database"}, "ground_state": {"method": "r²SCAN", "program": "dft", "energy_above_hull_meV_per_atom": 44, "magnetic_order": "none"}, "notes_on_the_results": {"notes": ["The free electrons' plasma energy is 2.41 eV (2.4 along a, 1.9 along b and 2.8 along c). The plasmon is given for light polarised along c, where the crystal conducts best. That polarisation's ε₁ first rises through zero at 1.60 eV, but with an ε₂ of 11 that is too damped to count as a plasmon. The lowest zero that is sharp, or has little loss, is the plasmon at 12.81 eV.", "Up to 8 eV, the mean ε₂ of the transitions between bands has a local peak of 12 at 2.2 eV. For light polarised along c, the ε₂ of the transitions between bands is already over 1 at 0.3 eV, the lowest energy that is looked at, so no onset is given. A clear window, in which it stays under 1 just above the plasmon, is looked for only where the plasmon lies under 5 eV.", "At 633 nm, depending on the polarisation, it reflects 32% along a, 36% along b and 40% along c, a contrast of 8 points.", "Between 0.5 and 5 eV, a small sphere of it in water absorbs with its most prominent peak at 1.63 eV, where its cross-section for each volume is 13 μm² per μm³ and ε is 0.90 + 11i for the polarisation that absorbs most. By 5 eV that cross-section has risen further, to 43. The sphere's plasmon needs ε₁ near −3.5 and a small ε₂.", "From 6.86 eV to 8 eV, the highest that is looked at, ε₁ is negative for one polarisation and positive for another, and that is the widest of several such stretches. But to count as hyperbolic it has to be larger in size than ε₂ in both, and no such range is 0.05 eV wide. Within that stretch it comes nearest at 7.29 eV, where ε is −0.26 + 5.9i along a, 0.83 + 5.9i along b and −0.88 + 6.2i along c.", "The remaining notes are on the crystal's structure and ground state.", "The crystal lies 44 meV per atom above another structure of this formula, one built by analogy with a form of BaIr₂Si₂, in space group P2_1/c."]}, "run_times": {"this_property": ["r²SCAN single point with independent-particle optics (10 atoms, 7×7×7 k-mesh, 165 bands, k·p interpolation between the k-points): 3.2 min on 4 vCPUs (Intel Xeon)."]}}